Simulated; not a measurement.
{"formula": "HfZrPd2", "space_group": "Pmc2_1", "property": "electric field gradients and quadrupole couplings", "method": {"name": "r²SCAN", "program": "our DFT code", "known_error": "In our tests on 74 crystals, 83 quadrupole couplings of various elements lay typically 10% from the measured ones, and within 25% four times in five, though small ones can be far off."}, "notes": ["The gradients are for atoms at rest. Vzz is the tensor's principal value of largest size. A coupling is the size of eQVzz/h, for the isotope's tabulated quadrupole moment Q (Stone, IAEA, INDC(NDS)-0833, 2021). A site's number counts its element's sites in the structure's order.", "Spin–orbit coupling is left out, which can move the gradients at and beside Hf. In our tests it moved some heavy elements' by next to nothing, and Bi's in Bi₂Se₃ by over half."], "caution": "Some of these results are doubtful; see the notes after them.", "structure": {"cell": {"a": 4.419, "b": 5.401, "c": 6.285}, "sites": [["Hf", "2a", 0, 0.1038, 0], ["Zr", "2b", 0.5, 0.3974, 0.3545], ["Pd", "2a", 0, 0.4034, 0.6328], ["Pd", "2b", 0.5, 0.0895, 0.7228]], "relaxed_in": "r²SCAN", "starting_structure": "a guess, made by putting other elements into another crystal's structure, and relaxing or resizing it with learned potentials"}, "values": {"sites": {"Hf": {"Vzz_1e21_V_per_m2": 14.9, "asymmetry": 0.98, "isotope": "177Hf", "quadrupole_coupling_size_MHz": 1210, "highest_NQR_line_MHz": 233}, "Zr": {"Vzz_1e21_V_per_m2": 6.68, "asymmetry": 0.66, "isotope": "91Zr", "quadrupole_coupling_size_MHz": 28.4, "highest_NQR_line_MHz": 7.95}, "Pd1": {"Vzz_1e21_V_per_m2": 8.93, "asymmetry": 0.04, "isotope": "105Pd", "quadrupole_coupling_size_MHz": 142, "highest_NQR_line_MHz": 42.7}, "Pd2": {"Vzz_1e21_V_per_m2": 8.22, "asymmetry": 0.33, "isotope": "105Pd", "quadrupole_coupling_size_MHz": 131, "highest_NQR_line_MHz": 38.6}}}, "ground_state": {"method": "r²SCAN", "program": "our DFT code", "energy_above_hull_meV_per_atom": 16, "magnetic_order": "none"}, "notes_on_the_results": {"notes": ["The gradient at Pd1 and Pd2 is what is left of large parts that cancel. In our repeats of gradients over 0.3 × 10²¹ V/m² that passed our other checks, our DFT code's and VASP's sizes differed by over a quarter at 3 of 36 sites of Pd and 12 of 55 of Pt.", "At Zr, Pd1 and Pd2, a coarser mesh of k-points may change the gradient by up to a quarter, or by 0.04 × 10²¹ V/m² where it is small.", "Where the asymmetry is near 1, Vzz's sign and axis say little.", "The remaining notes are on the crystal's structure and ground state.", "Another structure of this formula, one from OQMD in space group Amm2, lies 16 meV per atom below the crystal."]}, "run_times": {"this_property": ["Our DFT code, r²SCAN single point with electric field gradients, 2 runs (8 atoms): 30 s (1,260 k-points) and 55 s (2,574 k-points) on 16 vCPUs (AMD EPYC)."]}}